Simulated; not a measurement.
{"formula": "Sr2Ni4Sn3Ge", "space_group": "P-4m2", "property": "electric field gradients and quadrupole couplings", "method": {"name": "r²SCAN", "program": "our DFT code", "known_error": "In our tests on 74 crystals, 83 quadrupole couplings of various elements lay typically 10% from the measured ones, and within 25% four times in five, though small ones can be far off."}, "notes": ["The gradients are for atoms at rest. Vzz is the tensor's principal value of largest size. A coupling is the size of eQVzz/h, for the isotope's tabulated quadrupole moment Q (Stone, IAEA, INDC(NDS)-0833, 2021). A site's number counts its element's sites in the structure's order.", "Spin–orbit coupling is left out, which can move the gradients at and beside Sn. In our tests it moved some heavy elements' by next to nothing, and Bi's in Bi₂Se₃ by over half."], "caution": "Some of these results are doubtful; see the notes after them.", "structure": {"cell": {"a": 4.417, "c": 10.225}, "sites": [["Sr", "2g", 0, 0.5, 0.251], ["Ni", "1a", 0, 0, 0], ["Ni", "1b", 0.5, 0.5, 0], ["Ni", "2g", 0, 0.5, 0.6189], ["Sn", "1c", 0.5, 0.5, 0.5], ["Sn", "2g", 0, 0.5, 0.8765], ["Ge", "1d", 0, 0, 0.5]], "relaxed_in": "r²SCAN", "starting_structure": "a calculated one from the Alexandria database"}, "values": {"sites": {"Sr": {"Vzz_1e21_V_per_m2": 0.87, "asymmetry": 0.48, "isotope": "87Sr", "quadrupole_coupling_size_MHz": 6.42, "highest_NQR_line_MHz": 1.05}, "Ni1": {"Vzz_1e21_V_per_m2": 0.12, "asymmetry": 0.0, "isotope": "61Ni", "quadrupole_coupling_size_MHz": 0.481, "highest_NQR_line_MHz": 0.241}, "Ni2": {"Vzz_1e21_V_per_m2": null}, "Ni3": {"Vzz_1e21_V_per_m2": -2.61, "asymmetry": 0.0, "isotope": "61Ni", "quadrupole_coupling_size_MHz": 10.2, "highest_NQR_line_MHz": 5.11}, "Sn1": {"Vzz_1e21_V_per_m2": -14.1, "asymmetry": 0.0}, "Sn2": {"Vzz_1e21_V_per_m2": 2.17, "asymmetry": 0.15}, "Ge": {"Vzz_1e21_V_per_m2": -8.23, "asymmetry": 0.0, "Vzz_axis": "along c", "isotope": "73Ge", "quadrupole_coupling_size_MHz": 39.0, "highest_NQR_line_MHz": 6.5}}}, "ground_state": {"method": "r²SCAN", "program": "our DFT code", "energy_above_hull_meV_per_atom": 73, "magnetic_order": "none"}, "notes_on_the_results": {"notes": ["In 10²¹ V/m², Vzz comes out as +0.14 (asymmetry 0.00) at Ni2. That isn't given as a value, since it changes much with the k-points.", "By Löwdin's projections, Ge's p orbital along the axis of Vzz holds 1.12 electrons, and the two across it 0.91 each on average. These counts move charge from anions to cations, so they compare only between sites with like neighbours, and to about 0.03 electron. In our tests such counts followed large changes of a gradient, but not always those of about 10%.", "The gradient at Ni1 and Ni3 is less sure than the known error says. In our repeats of gradients over 0.3 × 10²¹ V/m² that passed our other checks, our DFT code's and VASP's sizes differed by over a quarter at 17 of 48 sites of Ni and 12 of 44 of Ir, against 4% of all others.", "At Sr, Ni1, Ni3, Sn1 and Sn2, a coarser mesh of k-points may change the gradient by up to a quarter, or by 0.04 × 10²¹ V/m² where it is small."]}, "run_times": {"this_property": ["Our DFT code, r²SCAN single point with electric field gradients, 2 runs (10 atoms): 22 s (968 k-points) and 33 s (1,960 k-points) on 16 vCPUs (AMD EPYC).", "Our DFT code, r²SCAN single point (10 atoms, 432 k-points): 53 s on 4 vCPUs (AMD EPYC).", "Together these used 18 vCPU-minutes."]}}